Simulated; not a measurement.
{"formula": "CrMnB4", "space_group": "Immm", "property": "orbital make-up of the electronic states", "method": {"name": "r²SCAN, with Löwdin's projections of the states", "program": "our DFT code", "known_error": "In our tests on 61 crystals, our DFT code and VASP agreed within 0.05 eV on a centre and 1 point on a share nine times in ten, but another choice of orbitals often changes a share by 10 to 60% of itself, and typically moves a centre by 0.1 eV, or by 0.3 for an early metal's d and 0.7 for a metal's p."}, "notes": ["Our DFT code projects the states on free atoms' orbitals, made orthogonal by Löwdin's method, and our own script averages over energy, so counts and shares are approximate.", "A shell's centre is the mean energy of the middle 80% of its filled states, over all its element's atoms, and its marks are the means around their 10% and 90% points. Its count includes its share of the bonds, so a formally empty shell has one too.", "Energies are from the Fermi level, and states are counted down to −12 eV, or −17 for Cr 3d and B 2p. A shell may have gaps between its marks, so its centre is a mean and needn't be a level. Weight in a distant band can pull a mark far out, and the centre too.", "Densities of states are of both spins, and are converged to about 5%, except beside narrow peaks and in dips. Those at the Fermi level are averaged over about 0.1 eV, so beside a steep edge they take in its tail.", "The rest of the states lies in shells that aren't named, such as most elements' outer s, or in no orbital, as between the atoms. Most metals' empty p shells aren't projected on, so their neighbours' counts and shares take in part of that weight.", "The remaining notes are on the crystal's structure and ground state.", "r²SCAN puts the magnetic metals Cr, Fe and Co too low in energy beside many of their compounds, so one that has been made can seem unstable, most of all where that element is among its competing phases.", "r²SCAN can give a metal moments that are too large, or that the real one lacks, and can choose the wrong order."], "values": {"filled_shells": {"Cr 3d": {"electrons_per_atom": 5.0, "centre_eV": -2.73, "lower_mark_eV": -7.3, "upper_mark_eV": -0.5}, "Mn 3d": {"electrons_per_atom": 5.6, "centre_eV": -3.18, "lower_mark_eV": -6.4, "upper_mark_eV": -0.9}, "B 2p": {"electrons_per_atom": 2.6, "centre_eV": -5.81, "lower_mark_eV": -10.8, "upper_mark_eV": -2.1}}, "states_at_the_fermi_level_per_eV_per_atom": 0.27, "mean_states_per_eV_per_atom_in_ranges_from_the_fermi_level": {"−1.5 to 0 eV": 0.42, "−0.3 to 0 eV": 0.33, "0 to 0.3 eV": 0.26, "0 to 1.5 eV": 0.25}, "shares_at_the_fermi_level_percent": {"Cr 3d": 45, "Mn 3d": 28, "B 2p": 25, "the rest": 2}, "states_at_the_fermi_level_per_eV_per_atom_of_its_element": {"Cr 3d": 0.73, "Mn 3d": 0.46, "B 2p": 0.1}}, "structure": {"cell": {"a": 3.003, "b": 5.218, "c": 6.04}, "sites": [["Cr", "2a", 0, 0, 0], ["Mn", "2c", 0.5, 0.5, 0], ["B", "8l", 0, 0.3334, 0.2513]], "relaxed_in": "r²SCAN", "starting_structure": "a calculated one from the Open Quantum Materials Database"}, "ground_state": {"method": "r²SCAN", "program": "our DFT code", "energy_above_hull_meV_per_atom": 9, "magnetic_order": "antiferromagnetic"}, "notes_on_the_results": {"notes": ["Within 1.5 eV of the Fermi level the density of states, per eV and atom and averaged over about 0.1 eV, is highest (0.62) at −1.05 eV. It stays above half of that from −2.08 to −0.12 eV, which reaches beyond those 1.5 eV. Within 1.5 eV of the Fermi level it is lowest (0.10) at +0.80 eV."]}, "run_times": {"this_property": ["Our DFT code, r²SCAN single point with density of states (12 atoms, 504 k-points, 3,146-point k-mesh for the density of states, spin-polarised): 74 s on 16 vCPUs (Intel Xeon)."]}}